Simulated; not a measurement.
{"material": "amorphous SiO₂/largely crystalline HfO₂ with an oxide layer of 75% B and 25% Ti", "family": "dipole layers between amorphous silica and largely crystalline hafnia", "design": {"dopant": "B", "codopant": "Ti", "share": 25}, "added_cations_1e14_per_cm2": {"B": 5.44, "Ti": 1.81}, "method": "Learned potentials made this structure. NEP89 quenched the two films, and PET-MAD relaxed them, and then, with every mass set to 25 u, melted the middle of the stack at 5000 K, held it at 3200 K for 4.5 ps, cooled it to 1400 K in 9 ps and then to 100 K, and relaxed it. r²SCAN at 500 eV (PAW, Γ point, dipole correction) then relaxed it for up to 12 steps, towards 0.12 eV/Å. Atoms tagged 0 stayed where the potentials put them, and those tagged 2 moved as one body. The undoped stacks' and crystalline oxides' values were calculated beforehand in the DFT code, with the same PAW files. A threshold shift is the vacuum step of a blank, which is the same stack with a layer of HfO₂, less this stack's.", "check_against_measurements": "This method missed its check: for six elements, differences between mean shifts were 0.32 V off, where 0.25 was allowed and predicting no change gives 0.44. That supports a large change's direction, and not its size. The other quantities are unchecked. No measured shift was compared for B. Measured with Ti alone, in other stacks: about +0.25 V for 1 nm of its oxide (Maeng et al., Applied Physics Letters 96, 082905, 2010).", "limits": "There is no silicon channel, gate metal or fixed charge, and the layer was put at the interface by hand. The potentials have no explicit long-range electrostatics. PET-MAD's energies favour large dipoles more than r²SCAN's do, so it probably exaggerates differences between layers. The slab's free faces can set its gap. The melt's height is fixed by an assumed volume for each oxide, which the added thickness mostly repeats.", "note": "This is one small glass. Its step scatters from glass to glass by 0.6 to 1.2 V, depending on the layer, so only the mean of many is a prediction. A state's shares are as the DFT code divides it among the atoms, and another division would give other shares.", "zero_of_the_shifts": "The blank only adds HfO₂ to HfO₂, which should shift nothing, yet its vacuum step lies 0.26 ± 0.05 V from that of the stack with no layer, for an unknown cause. So the zero of these shifts is unsure by about that much, and those from the blank were mostly more negative than the measured ones. This layer's mean shift is negative from the blank and positive from the stack with no layer, so the calculation doesn't show which way it moves a threshold.", "threshold_shift_of_all_cells_V": {"mean": -0.088, "standard_error": 0.072, "cells": 128, "mean_from_the_stack_with_no_layer": 0.177}, "r2SCAN": {"vacuum_step_hafnia_less_silica_eV": -1.218, "slab_gap_eV": 3.883, "highest_filled_state_shares": {"O": 0.94, "Si": 0.01, "Hf": 0.02, "B": 0.01, "Ti": 0.01}, "lowest_empty_state_shares": {"O": 0.22, "Si": 0.0, "Hf": 0.08, "B": 0.01, "Ti": 0.69}, "threshold_shift_V": -0.607, "largest_force_left_eV_per_angstrom": 0.114, "dopants": {"B": {"effective_coordination_number": 2.98, "oxygen_bond_angstrom": 1.37, "share_of_its_oxygens_on_Si": 0.44, "share_of_its_oxygens_on_Hf": 0.44}, "Ti": {"effective_coordination_number": 4.53, "oxygen_bond_angstrom": 1.873, "share_of_its_oxygens_on_Si": 0.0, "share_of_its_oxygens_on_Hf": 0.78}}, "Si_O_Si_bridges": 41, "oxygens_on_one_Si": 14, "O_O_bonds": 0}, "structure_from_the_learned_potentials": {"cell_angstrom": [10.5, 10.5, 29.0], "elements": "O Si O O O O O O Si Si O O O Si O O O Si O O Si O O O Si Si O Si Si Si Si O O O O O O Si Si O Si O Si O O O O O Si Si O O O Si O O O Si O O Si O Si O O Si Si O O O O O Hf O O O Hf O O O O O O O O O Hf O Hf O O O O O O O Hf O O O O O Hf O Hf O O O Hf O Hf Hf Hf O O O Hf O Hf Hf O O O Hf Hf O Hf O Hf O O Hf O O O Hf O Hf Hf Hf O Hf O O O O B B O O O B O O O O O Ti O O B Ti B O B", "tags": "110000110001111101010001101100011000100010010101110001001001010101101000212111222211222212122122111221111212222212121111211221222122111112122111111111111111111111111", "positions_angstrom": [[1.349, 4.415, 11.131], [0.706, 1.221, 9.375], [7.84, 9.416, 5.784], [8.157, 5.403, 7.573], [1.144, 0.239, 6.031], [3.814, 4.537, 5.771], [6.125, 8.824, 10.427], [6.871, 0.797, 9.742], [5.002, 1.686, 6.306], [2.759, 5.348, 6.734], [5.724, 2.92, 5.56], [3.161, 2.387, 11.315], [4.303, 0.231, 9.787], [5.411, 8.042, 16.435], [9.434, 3.841, 12.162], [5.742, 7.025, 12.306], [7.448, 3.324, 9.082], [10.364, 3.918, 10.796], [1.737, 1.59, 8.153], [3.751, 0.623, 18.086], [8.158, 5.497, 5.946], [0.932, 2.723, 5.833], [3.029, 6.828, 6.152], [9.505, 4.912, 9.852], [9.66, 8.239, 11.878], [9.995, 9.21, 8.836], [9.861, 8.556, 10.294], [2.177, 3.392, 12.166], [6.322, 9.556, 6.35], [4.019, 7.942, 6.768], [8.679, 4.283, 8.624], [5.304, 5.655, 10.116], [0.078, 6.984, 12.339], [1.177, 5.092, 6.633], [6.14, 9.698, 7.968], [0.122, 8.522, 5.788], [2.58, 4.528, 13.239], [4.744, 5.787, 8.63], [5.435, 4.437, 6.015], [9.903, 0.354, 8.886], [5.881, 5.574, 11.638], [5.652, 0.36, 5.69], [0.051, 3.935, 6.41], [5.173, 4.338, 12.442], [9.838, 3.474, 7.805], [5.469, 2.763, 10.474], [8.956, 8.503, 7.824], [1.7, 0.427, 10.411], [3.205, 0.763, 10.914], [6.294, 2.216, 9.203], [4.578, 7.365, 8.205], [5.369, 8.294, 5.936], [9.338, 4.465, 5.457], [6.467, 8.444, 11.973], [8.583, 6.984, 5.546], [2.973, 9.179, 6.677], [0.012, 2.451, 10.154], [1.333, 9.26, 6.634], [5.412, 1.902, 7.851], [7.485, 5.187, 11.64], [9.041, 8.372, 6.202], [6.165, 6.618, 16.59], [1.845, 1.586, 6.533], [8.046, 8.15, 12.155], [5.596, 4.886, 7.577], [5.728, 2.836, 12.077], [5.804, 10.086, 9.489], [3.397, 1.702, 6.123], [3.71, 10.447, 12.236], [3.217, 5.222, 8.317], [0.969, 8.95, 8.191], [6.674, 5.241, 5.316], [6.334, 7.762, 23.257], [3.132, 7.578, 13.145], [10.29, 6.023, 23.631], [9.296, 0.238, 17.722], [7.82, 9.34, 18.19], [9.048, 2.417, 20.022], [2.232, 9.519, 23.678], [5.036, 9.511, 23.627], [2.55, 4.264, 21.854], [10.331, 4.275, 21.668], [3.835, 9.4, 20.051], [7.733, 4.653, 18.706], [2.232, 6.014, 23.672], [7.806, 0.765, 21.867], [6.332, 0.762, 23.254], [7.478, 9.516, 23.684], [9.851, 4.219, 19.412], [10.337, 0.766, 21.671], [0.581, 1.172, 15.404], [10.282, 2.527, 23.622], [2.556, 0.764, 21.863], [10.427, 5.251, 17.776], [5.087, 7.756, 21.669], [7.809, 7.769, 21.873], [2.5, 9.428, 18.366], [5.311, 1.53, 12.923], [1.057, 9.633, 19.802], [5.08, 4.261, 21.661], [2.226, 2.518, 23.673], [1.364, 8.85, 16.72], [5.081, 0.858, 19.594], [9.054, 9.531, 20.006], [1.62, 6.278, 13.427], [10.339, 7.78, 21.678], [0.389, 5.84, 15.082], [7.803, 4.27, 21.861], [3.67, 6.013, 22.144], [7.473, 2.516, 23.672], [8.921, 6.019, 22.157], [1.082, 4.268, 23.251], [1.35, 6.545, 16.915], [5.085, 0.758, 21.666], [0.883, 2.744, 19.235], [5.035, 6.007, 23.623], [5.2, 7.84, 19.565], [6.577, 9.171, 16.634], [10.384, 7.883, 19.614], [7.947, 6.234, 17.442], [5.031, 2.514, 23.62], [9.289, 7.842, 17.825], [4.315, 8.245, 17.705], [1.088, 7.769, 23.261], [1.083, 0.768, 23.256], [4.599, 5.993, 19.95], [3.672, 9.515, 22.15], [7.478, 6.012, 23.682], [8.916, 2.519, 22.148], [7.035, 7.469, 18.915], [10.288, 9.527, 23.642], [3.667, 2.515, 22.143], [2.951, 5.53, 17.303], [1.629, 7.394, 18.78], [3.592, 2.405, 19.967], [10.137, 2.241, 14.044], [9.601, 3.836, 14.996], [6.328, 4.263, 23.249], [10.32, 0.83, 19.473], [8.925, 9.519, 22.162], [2.557, 7.767, 21.866], [5.851, 4.282, 19.498], [6.338, 9.837, 19.408], [9.453, 6.093, 20.117], [10.105, 9.517, 12.769], [4.592, 8.199, 15.03], [8.052, 4.027, 12.072], [3.612, 4.372, 17.386], [8.586, 5.848, 15.629], [2.515, 6.981, 15.213], [8.874, 0.774, 13.731], [9.466, 10.058, 13.856], [2.886, 3.215, 17.103], [5.918, 9.711, 12.848], [7.334, 2.932, 12.399], [1.14, 2.364, 12.832], [4.89, 4.221, 17.822], [0.136, 10.256, 16.375], [6.267, 2.38, 19.564], [1.313, 0.666, 17.937], [9.669, 5.164, 15.237], [2.505, 2.127, 18.438], [4.982, 0.2, 12.7], [9.592, 9.464, 15.101], [3.479, 7.643, 14.461]]}, "structure_after_r2SCAN": {"cell_angstrom": [10.5, 10.5, 29.0], "elements": "O Si O O O O O O Si Si O O O Si O O O Si O O Si O O O Si Si O Si Si Si Si O O O O O O Si Si O Si O Si O O O O O Si Si O O O Si O O O Si O O Si O Si O O Si Si O O O O O Hf O O O Hf O O O O O O O O O Hf O Hf O O O O O O O Hf O O O O O Hf O Hf O O O Hf O Hf Hf Hf O O O Hf O Hf Hf O O O Hf Hf O Hf O Hf O O Hf O O O Hf O Hf Hf Hf O Hf O O O O B B O O O B O O O O O Ti O O B Ti B O B", "tags": "110000110001111101010001101100011000100010010101110001001001010101101000212111222211222212122122111221111212222212121111211221222122111112122111111111111111111111111", "positions_angstrom": [[1.258, 4.41, 11.401], [0.707, 1.219, 9.368], [7.84, 9.416, 5.784], [8.157, 5.403, 7.573], [1.144, 0.239, 6.031], [3.814, 4.537, 5.771], [6.029, 8.833, 10.428], [6.827, 0.804, 9.759], [5.002, 1.686, 6.306], [2.759, 5.348, 6.734], [5.724, 2.92, 5.56], [3.053, 2.318, 11.432], [4.26, 0.252, 9.798], [4.842, 8.025, 16.373], [9.312, 3.754, 12.098], [5.645, 7.019, 12.315], [7.448, 3.324, 9.082], [10.334, 3.925, 10.818], [1.737, 1.59, 8.153], [3.13, 0.607, 18.028], [8.158, 5.497, 5.946], [0.932, 2.723, 5.833], [3.029, 6.828, 6.152], [9.511, 4.919, 9.849], [9.569, 8.123, 11.839], [9.995, 9.21, 8.836], [9.84, 8.56, 10.292], [2.041, 3.222, 12.366], [6.322, 9.556, 6.35], [4.019, 7.942, 6.768], [8.679, 4.283, 8.624], [5.281, 5.649, 10.117], [-0.154, 6.754, 12.193], [1.177, 5.092, 6.633], [6.14, 9.698, 7.968], [0.122, 8.522, 5.788], [2.416, 4.275, 13.514], [4.744, 5.787, 8.63], [5.435, 4.437, 6.015], [9.903, 0.354, 8.886], [5.787, 5.565, 11.659], [5.652, 0.36, 5.69], [0.051, 3.935, 6.41], [5.058, 4.322, 12.432], [9.838, 3.474, 7.805], [5.393, 2.773, 10.447], [8.956, 8.503, 7.824], [1.657, 0.385, 10.403], [3.146, 0.713, 10.94], [6.271, 2.226, 9.21], [4.578, 7.365, 8.205], [5.369, 8.294, 5.936], [9.338, 4.465, 5.457], [6.376, 8.43, 11.964], [8.583, 6.984, 5.546], [2.973, 9.179, 6.677], [0.091, 2.501, 10.129], [1.333, 9.26, 6.634], [5.412, 1.902, 7.851], [7.395, 5.172, 11.657], [9.041, 8.372, 6.202], [5.628, 6.608, 16.469], [1.845, 1.586, 6.533], [7.951, 8.128, 12.083], [5.596, 4.886, 7.577], [5.608, 2.818, 12.062], [5.757, 10.098, 9.484], [3.397, 1.702, 6.123], [3.645, 10.358, 12.237], [3.217, 5.222, 8.317], [0.969, 8.95, 8.191], [6.674, 5.241, 5.316], [5.706, 7.731, 23.205], [2.856, 7.214, 13.037], [9.662, 5.992, 23.579], [8.674, 0.212, 17.674], [7.206, 9.31, 18.156], [8.429, 2.382, 19.966], [1.604, 9.488, 23.626], [4.408, 9.48, 23.575], [1.922, 4.233, 21.802], [9.703, 4.244, 21.615], [3.213, 9.373, 19.994], [7.133, 4.623, 18.622], [1.604, 5.982, 23.62], [7.178, 0.734, 21.814], [5.704, 0.731, 23.202], [6.85, 9.485, 23.632], [9.228, 4.198, 19.352], [9.709, 0.735, 21.618], [-0.007, 1.176, 15.391], [9.654, 2.496, 23.569], [1.928, 0.733, 21.811], [9.901, 5.224, 17.754], [4.459, 7.725, 21.617], [7.181, 7.738, 21.821], [1.882, 9.41, 18.319], [5.218, 1.49, 12.882], [0.437, 9.59, 19.751], [4.452, 4.23, 21.609], [1.598, 2.487, 23.621], [0.747, 8.843, 16.68], [4.455, 0.831, 19.543], [8.436, 9.484, 19.952], [1.301, 5.991, 13.362], [9.711, 7.749, 21.626], [-0.058, 5.617, 14.991], [7.175, 4.239, 21.809], [3.042, 5.982, 22.092], [6.845, 2.484, 23.62], [8.293, 5.988, 22.105], [0.454, 4.237, 23.198], [0.774, 6.532, 16.806], [4.457, 0.727, 21.614], [0.258, 2.707, 19.198], [4.407, 5.976, 23.571], [4.589, 7.817, 19.512], [5.984, 9.172, 16.585], [9.78, 7.838, 19.551], [7.371, 6.198, 17.352], [4.403, 2.483, 23.568], [8.673, 7.818, 17.77], [3.738, 8.208, 17.637], [0.46, 7.738, 23.209], [0.455, 0.737, 23.203], [3.99, 5.965, 19.885], [3.044, 9.484, 22.097], [6.85, 5.981, 23.63], [8.288, 2.488, 22.095], [6.409, 7.431, 18.834], [9.66, 9.496, 23.59], [3.039, 2.484, 22.091], [2.431, 5.576, 17.094], [1.024, 7.364, 18.692], [2.954, 2.373, 19.916], [9.739, 2.152, 13.866], [9.008, 3.714, 14.786], [5.7, 4.232, 23.197], [9.698, 0.802, 19.432], [8.297, 9.488, 22.109], [1.929, 7.736, 21.814], [5.25, 4.271, 19.44], [5.714, 9.813, 19.362], [8.818, 6.066, 20.058], [10.074, 9.248, 12.886], [4.044, 8.172, 14.961], [7.937, 3.997, 12.048], [3.036, 4.396, 17.297], [8.158, 5.741, 15.617], [1.87, 7.1, 15.056], [8.673, 0.6, 13.345], [9.218, 9.915, 13.736], [2.265, 3.252, 17.103], [5.851, 9.673, 12.881], [7.218, 2.908, 12.391], [0.917, 2.198, 12.866], [4.308, 4.234, 17.756], [-0.479, 10.247, 16.341], [5.622, 2.367, 19.528], [0.689, 0.639, 17.91], [9.18, 5.01, 15.135], [1.879, 2.112, 18.398], [4.911, 0.149, 12.702], [9.041, 9.452, 15.027], [2.99, 7.553, 14.356]]}, "run_times": ["melt and quench of 2 cells with the learned potential PET-MAD, 64 runs (165 atoms): 2,406 to 5,073 s each on 4 vCPUs (AMD EPYC, Intel Xeon).", "r²SCAN relaxation, 128 runs (165 atoms): 118 to 1,093 s each on 16 vCPUs (AMD EPYC, Intel Xeon).", "HSE06 single point, 4 runs (165 atoms): 463 to 652 s each on 16 vCPUs (AMD EPYC, Intel Xeon)."]}